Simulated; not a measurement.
{"step": "Rh(cod)(Cp)* + O* → Rh(cyclo[CCHCHCHCH])(cod)* + OH*", "covered_by": "O*, 12 in the cell, or 7.6 a nm²", "abbreviations": {"cod": "1,5-cyclooctadiene, C8H12", "Cp": "cyclopentadienyl, C5H5"}, "face": "Rh(111)", "about": "Part of a network of reactions for the thermal atomic layer deposition of Rh on itself. The slab was cut from the crystal at rev-vdW-DF2's lattice (a = 3.811 Å), and is 6.6 Å thick, with its lowest 50% of atoms held. In rev-vdW-DF2's tests of this slab with Cl, CO and an adatom, a finer k-mesh than the energies' moved an energy of adsorption by up to 0.01 eV (0.6%), a wider cell (where the site was the same) by 0.04 eV (2.1%), and more held layers by 0.06 eV (3.0%), where the percentages are of those energies' mean size. The clean slab has no moment in rev-vdW-DF2, but r²SCAN+rVV10 has a magnetic state that is 3 meV an atom lower, which isn't used.", "method": "Plane-wave PAW DFT in our DFT code. rev-vdW-DF2 made the structures and vibrations, from starts that learned potentials proposed, and r²SCAN+rVV10, optB88-vdW and RPBE are single points on those structures. optB88-vdW is close kin to rev-vdW-DF2, so their agreement shows little. RPBE has no dispersion, so it binds large fragments too weakly, to the slab and to each other. A star marks what is adsorbed. Energies are electronic, with no zero-point energy unless they say so. PET-MAD ran with D3 dispersion. The slab is Rh100, with its lowest 50 atoms held, in a cell of 1.57 nm² by 27.5 Å, with a dipole correction. Its k-mesh is 2×2 shifted for structures and 3×3 for energies, which are extrapolated from a Gaussian smearing of 0.2 eV. Each energy had a search for lower electronic states. rev-vdW-DF2's also tested for a magnet, and the other methods have spin only where it found one. In a bond or a structure the slab's atoms are marked (s) and the layer's (l), and z is from the slab's highest atom under the layer alone. Atoms count as bonded within 1.22 times the sum of their covalent radii plus 0.1 Å, and hollows of different stacking aren't told apart. Wavenumbers are with the slab held still, so by the reduced mass the stretch of a bond to one of its atoms is too low, by up to about half where that atom is much the lighter. The layer is held still too, so the stretch of a heavy atom's bond to one of its light atoms can be several times too low. The layer's copies are spectators, and whatever the equation names is added to them. Every structure has that same count, which stay whole on the slab but are arranged anew, and its energy is taken against the layer alone, as its own search arranged it, which needn't be the lowest way. What is added can squeeze the spectators into the rest of a small cell, which can cost more than on a wide face at this coverage. Only a metal atom that is added, bare or in a complex, may bond to spectators, and not if one of its ligands is their like. Any other bond to one counts as another species, and so as another step. Whether such a layer would form, or last at a process's temperature, isn't tested here. Each reactant and product is at its lowest found, in a cell of its own with the whole layer. But Rh(cod)(Cp)* was sought by landing the free molecule, so a lower form may lie behind a barrier. A path may pass through such a form, and the values still count from the given one.", "the_layer_alone_in_rev-vdW-DF2": {"copies_by_their_bonds": {"O to 3 Rh": 12}}, "search": "The learned potential PET-MAD began 18 scans and 40 guesses with the bonds half made, tried tops in 80 further arrangements of the spectators, and refined the lowest. DFT tried 3 of its lowest paths, and a lower one may exist. Moves between sites, of the spectators too, are taken to be faster than the step.", "known_errors": ["Against 15 barriers of small molecules on Ru, Rh, Ir and NiAl, derived from measurements (three are those of functionals that match molecular beams, one of them RPBE), the mean absolute error was 0.41 eV (46% of the mean size) in rev-vdW-DF2, 0.50 (55%) in r²SCAN+rVV10, 0.35 (39%) in optB88-vdW and 0.16 (18%) in RPBE. On average rev-vdW-DF2 put the 7 from the gas 0.56 eV (77%) too low, the 5 splittings on the surface 0.29 eV (31%) too low and the 3 recombinations 0.28 eV (22%) too high. In rev-vdW-DF2, 29 differences between them of over 0.2 eV (0.87 on average) were 58% off, and 86% had the right sign. So rev-vdW-DF2 missed our pass mark (0.2 eV and 25%, with differences under 50% off and 85% right in sign). RPBE met it. Trends between faces are barely tested. No measured case had a halogen, a precursor or a large ligand, or was on Mo or a silicide.", "In all 26 whole reactions that were checked against tabulated enthalpies (of metal halides, carbonyls and RuO₄), all four methods put the way from the gaseous precursor to the film too far uphill, by a mean 1.6 to 1.9 eV a molecule (47% to 57% of the mean size). Their spread doesn't show this error, and how it's shared among the steps is unknown.", "That check is of clean faces. Among spectators only two values were checked, water's binding among O on Ru and CO's barrier to burning among O on Rh (with 0.44 of a layer, against the measured 0.5), and the mean absolute error was 0.18 eV (20% of the mean size) in rev-vdW-DF2, 0.33 (37%) in r²SCAN+rVV10, 0.18 (21%) in optB88-vdW and 0.27 (30%) in RPBE. These are too few for a pass.", "A lower arrangement may exist. A fragment that is no step's reactant has seldom had such a start.", "Of 161 random states and tops on covered faces, a search twice as long from another seed found one lower by over 0.1 eV for 29 (18%), by 1.12 eV at most, and only a higher one for 25. It found one for 1 of the 2 that had none.", "In 14 random cases with no spin in the narrower cells, VASP's r²SCAN+rVV10 gave the saddles' heights over their two ends within 0.008 eV of this program's on average (1.0% of their mean size), and 0.04 eV at worst."], "outcome": "The top is a saddle that was converged on DFT's forces, with a negative curvature along its mode. DFT relaxations from its two sides gave the structures before and after it. Those could stop at 0.05 eV/Å, so either may be a shelf and no true minimum.", "top_above_the_reactants_eV": {"covered": {"rev-vdW-DF2": 0.63, "r²SCAN+rVV10": 0.71, "optB88-vdW": 0.68, "RPBE": 0.82, "range": "0.19 eV, 27% of their mean size (0.08 eV without RPBE)"}, "clean": {"rev-vdW-DF2": 1.17, "r²SCAN+rVV10": 1.23, "optB88-vdW": 1.18, "RPBE": 1.22}}, "rise_of_the_top_from_the_clean_face_eV": {"r²SCAN+rVV10": 0.56, "optB88-vdW": 0.28, "RPBE": 0.59, "signs": "agree"}, "rates": {"about": "By transition-state theory, at kT/h over the highest in free energy of the top and the two sides, with no tunnelling, diffusion or count of equivalent paths. Where two fragments meet, a constant is per site, and is to be multiplied by both coverages. The adsorbate's atoms vibrate harmonically on a rigid slab, with imaginary modes and those under 50 cm⁻¹ raised to that, which understates the entropy of what is loosely bound. They leave out the layer's own vibrations and the entropy of its arrangements. The products apart have no energy here, so no rise to them is counted.", "°C": [200, 300, 400], "forward": {"rev-vdW-DF2_zero_point_change_to_the_top_eV": -0.14, "rev-vdW-DF2_prefactor_over_the_top_at_300_°C_per_s": "4.9e+12", "log10_rate_constant_per_s": {"rev-vdW-DF2": [7.3, 8.3, 9.0], "r²SCAN+rVV10": [6.5, 7.7, 8.5], "optB88-vdW": [6.8, 7.9, 8.6], "RPBE": [5.4, 6.7, 7.6], "range": [1.9, 1.6, 1.4], "range_without_RPBE": [0.8, 0.6, 0.5]}}}, "in_rev-vdW-DF2": {"apart": {"Rh(cod)(Cp)*": "C to 1 Rh", "O*": "O to 3 Rh"}, "along_the_path": {"before": {"eV_against_the_top_on_the_structures_mesh": -0.59, "parting_C22–H23_Å": 1.13, "forming_H23–O32_Å": 2.15, "bonded": "C to 1 Rh; O to 3 Rh"}, "top": {"eV_against_the_top_on_the_structures_mesh": 0.0, "parting_C22–H23_Å": 1.38, "forming_H23–O32_Å": 1.33, "bonded": "C to 1 Rh; O to 2 Rh"}, "after": {"eV_against_the_top_on_the_structures_mesh": -0.53, "parting_C22–H23_Å": 2.35, "forming_H23–O32_Å": 1.02, "bonded": "C to 1 Rh; O to 2 Rh"}}, "at_the_top": {"bonds_to_the_slab_Å": {"C22–Rh(s)": [2.1], "O32–Rh(s)": [2.0, 2.01]}, "own_bonds_Å": {"Rh1–C2": 2.16, "Rh1–C4": 2.17, "C2–C4": 1.41, "C4–C6": 1.52, "C6–C9": 1.55, "Rh1–C12": 2.16, "C9–C12": 1.51, "Rh1–C14": 2.17, "C12–C14": 1.41, "C14–C16": 1.52, "C2–C19": 1.51, "C16–C19": 1.54, "Rh1–C22": 2.26, "C22–H23": 1.38, "Rh1–C24": 2.21, "C22–C24": 1.47, "Rh1–C26": 2.29, "C24–C26": 1.42, "Rh1–C28": 2.29, "C26–C28": 1.42, "Rh1–C30": 2.2, "C22–C30": 1.47, "C28–C30": 1.42}, "bader_charge_e": -0.11, "bader_charges_e": {"Rh1": 0.53, "C2": -0.08, "C4": -0.08, "C6": 0.05, "C9": 0.05, "C12": -0.08, "C14": -0.09, "C16": 0.05, "C19": 0.06, "C22": -0.27, "C24": -0.09, "C26": -0.05, "C28": -0.05, "C30": -0.1, "O32": -0.81}, "work_function_eV": {"the_layer_alone": 6.37, "with_it": 4.7}, "wavenumbers_cm-1": "1330i 30 33 57 63 69 90 137 149 169 195 206 233 248 281 317 334 336 357 370 383 403 434 470 494 508 552 562 623 674 681 762 782 790 804 813 818 823 828 851 857 877 880 901 943 955 960 975 979 981 999 1024 1045 1055 1075 1083 1098 1148 1163 1173 1202 1204 1217 1230 1258 1281 1289 1317 1320 1322 1354 1362 1392 1394 1413 1422 1438 1457 1460 1470 2898 2903 2942 2957 2959 2980 2991 3001 3021 3022 3035 3043 3126 3131 3138 3148", "to_the_nearest_spectators_Å": ["H31–O(l) 2.34", "H25–O(l) 2.43", "H10–O(l) 3.00"], "structure_Å": "Rh1 0.00 0.00 4.05; C2 1.47 0.89 5.36; H3 1.35 1.98 5.29; C4 2.14 0.26 4.29; H5 2.43 0.91 3.45; C6 2.89 -1.06 4.38; H7 3.35 -1.14 5.38; H8 3.71 -1.04 3.66; C9 2.00 -2.29 4.09; H10 2.09 -2.55 3.03; H11 2.36 -3.17 4.66; C12 0.53 -2.06 4.39; H13 -0.16 -2.66 3.78; C14 0.04 -1.52 5.60; H15 -1.00 -1.73 5.85; C16 0.95 -1.16 6.76; H17 0.44 -1.39 7.71; H18 1.85 -1.79 6.73; C19 1.33 0.33 6.75; H20 2.26 0.50 7.33; H21 0.55 0.91 7.27; C22 -0.87 0.52 2.03; H23 0.30 -0.18 1.87; C24 -1.83 -0.25 2.85; H25 -2.21 -1.24 2.59; C26 -2.24 0.51 3.97; H27 -2.97 0.19 4.72; C28 -1.51 1.73 3.97; H29 -1.58 2.52 4.72; C30 -0.64 1.72 2.85; H31 0.06 2.52 2.59; O32 1.40 -0.80 1.43; Rh(s) -0.86 0.51 -0.06; Rh(s) 0.57 -1.87 -0.06; Rh(s) 1.88 0.44 -0.06; O(l) 1.83 2.07 1.13; O(l) -0.84 -2.61 1.13; O(l) 4.43 -2.62 1.15"}}, "notes": ["Some of the clean face's values are from a cell of another width."], "run_times": ["a search for a fragment's layers with the learned potential PET-MAD (133 atoms): 1,316 s on 16 vCPUs (AMD EPYC).", "anneals by molecular dynamics, and relaxations with a learned potential, and not DFT (112 atoms): 91 s on one shared H100.", "relaxations with a learned potential, and not DFT (112 atoms): 1 s on one shared H100.", "rev-vdW-DF2 relaxation of a slab in our DFT code, 5 runs (112 atoms): 83 to 172 s each on 16 vCPUs (AMD EPYC).", "rev-vdW-DF2 single point on a slab in our DFT code, with a search for lower electronic states, 3 runs (112 atoms): 72 to 828 s each on 16 vCPUs (AMD EPYC).", "a search for a fragment's poses with the learned potential PET-MAD (131 atoms): 1,422 s on 16 vCPUs (AMD EPYC).", "a search for a step's saddles with the learned potential PET-MAD, 2 runs (132 to 144 atoms): 2,768 to 3,108 s each on 16 vCPUs (AMD EPYC).", "a search for a fragment's poses among spectators with the learned potential PET-MAD (143 atoms): 361 s on 16 vCPUs (AMD EPYC).", "rev-vdW-DF2 search for a saddle and its ends in our DFT code, with the learned potential PET-MAD choosing the steps (144 atoms): 4,945 s on 16 vCPUs (Intel Xeon).", "r²SCAN+rVV10 single point on a slab in our DFT code, with a search for lower electronic states, 2 runs (112 to 144 atoms): 408 to 485 s each on 16 vCPUs (AMD EPYC).", "optB88-vdW single point on a slab in our DFT code, with a search for lower electronic states, 2 runs (112 to 144 atoms): 104 to 349 s each on 16 vCPUs (AMD EPYC, Intel Xeon).", "RPBE single point on a slab in our DFT code, with a search for lower electronic states, 2 runs (112 to 144 atoms): 100 to 151 s each on 16 vCPUs (AMD EPYC, Intel Xeon).", "a run of our DFT code that needed more memory (144 atoms): 2,171 s on 16 vCPUs (Intel Xeon).", "rev-vdW-DF2 single point on a slab in our DFT code, with a search for lower electronic states (144 atoms): 1,242 s on 32 vCPUs (AMD EPYC).", "rev-vdW-DF2 force constants of an adsorbate by finite differences in our DFT code, 6 runs (144 atoms): 1,540 to 4,866 s each on 16 vCPUs (AMD EPYC, Intel Xeon)."]}